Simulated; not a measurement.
{"formula": "Ti2Sb", "space_group": "I4/mmm", "property": "magnetic ground state among collinear orders", "method": {"name": "r²SCAN", "program": "dft", "known_error": "On metals with no moment on V to Ni or in an f shell in our tests, it told rightly whether a magnet has a net moment or is an antiferromagnet in 4 of 7, gave moments to 7 of 18 that have no magnetic order, and made weak magnets' moments several times too large. Its competing phases and elements may have used any of our builds. Put on one zero, their energies agreed within 0.13 meV per atom in nine of ten, but about one magnetic run in fifty ended in another state."}, "notes": ["The moments are spins alone, and a site's is that within a sphere whose radius is about 0.4 of its atom's shortest bond.", "A label such as Ti1 counts that element's sites, in the structure's order.", "The values with spin–orbit coupling rest on a further run, with no atom moved and the spins started along c. All the others leave it out.", "r²SCAN can give a metal moments that are too large, or that the real one lacks, and can choose the wrong order."], "caution": "Some of these results are doubtful; see the notes after them.", "values": {"magnetic_order": "antiferromagnetic", "kind_of_order_is_decided_in_this_method": true, "net_moment_μB_per_formula_unit": 0.0, "site_moments_μB": {"Ti1": [0.62, -0.62], "Ti2": [0.27, -0.27, 0.0]}, "with_spin_orbit": {"sizes_of_spin_moments_μB": {"Ti": {"from": 0.0, "to": 0.61}}}, "without_it_on_the_same_k_points": {"sizes_of_spin_moments_μB": {"Ti": {"from": 0.0, "to": 0.61}}}, "list_of_orders": [{"order": "the ground state's order (spins opposed in 1/4 of the Ti1–Ti1 pairs at 2.79 Å, all of the Ti1–Ti2 pairs at 3.15 Å and all of the Ti2–Ti2 pairs at 3.67 Å)", "energy_meV_per_magnetic_atom": -13.5}, {"order": "spins opposed in 1/4 of the Ti1–Ti1 pairs at 2.79 Å, all of the Ti1–Ti2 pairs at 3.15 Å and half of the Ti2–Ti2 pairs at 3.67 Å", "energy_meV_per_magnetic_atom": -12.2}, {"order": "spins opposed in 1/4 of the Ti1–Ti1 pairs at 2.79 Å, all of the Ti1–Ti2 pairs at 3.15 Å and none of the Ti2–Ti2 pairs at 3.67 Å", "energy_meV_per_magnetic_atom": -11.3}, {"order": "parallel spins (0.6 μB on only half of the Ti)", "energy_meV_per_magnetic_atom": 0}]}, "structure": {"cell": {"a": 3.948, "c": 14.596}, "sites": [["Ti", "4c", 0, 0.5, 0], ["Ti", "4e", 0, 0, 0.1687], ["Sb", "4e", 0, 0, 0.3583]], "relaxed_in": "r²SCAN", "starting_structure": "a calculated one from the Materials Project"}, "ground_state": {"method": "r²SCAN", "program": "dft", "energy_above_hull_meV_per_atom": 0}, "notes_on_the_results": {"notes": ["By their coarse meshes of k-points, the list's energies can be several meV off.", "Spins are opposed in 1/4 of the Ti1–Ti1 pairs at 2.79 Å and in half at 3.95 Å.", "This is the lowest state found from 12 collinear starts. The list's distances and energies, per magnetic atom, are from rougher runs with fewer k-points, on the structure relaxed from parallel spins. With the two compared states relaxed and with the full k-points, this state lies 15.5 meV per magnetic atom below parallel spins. The list leaves out further states, from −9.6 up. The atoms that count as magnetic here are half of the Ti.", "In its magnetic order, a distortion shifts atoms by up to 0.02 Å, which is averaged out in the structure that is given."]}}